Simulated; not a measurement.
{"formula": "Y2RuIr", "space_group": "P4/mmm", "property": "Mössbauer parameters", "of": {"nucleus": "193Ir"}, "method": {"name": "r²SCAN", "program": "dft", "known_error": "These runs use's own PAW data, which differ from the ground state's."}, "notes": ["Spin–orbit coupling is left out, which can move the gradients at and beside Ir. In our tests it moved some heavy elements' by next to nothing, and Bi's in Bi₂Se₃ by over half."], "caution": "The crystal's structure or ground state is in some doubt; see the notes after the results.", "structure": {"cell": {"a": 3.407, "c": 6.788}, "sites": [["Y", "2g", 0, 0, 0.2477], ["Ru", "1c", 0.5, 0.5, 0], ["Ir", "1d", 0.5, 0.5, 0.5]], "relaxed_in": "r²SCAN", "starting_structure": "a calculated one from the Alexandria database"}, "values": {"sites": {"Ir": {"isomer_shift_mm_per_s": 1.22, "quadrupole_splitting_mm_per_s": -1.08, "Vzz_1e21_V_per_m2": -7.0, "asymmetry": 0, "Vzz_axis": "along c"}}}, "ground_state": {"method": "r²SCAN", "program": "dft", "energy_above_hull_meV_per_atom": 52, "magnetic_order": "none"}, "notes_on_the_results": {"notes": ["The parameters are for atoms at rest. Velocities are for the γ ray of 73 keV. The splitting has the sign of eQVzz, for the ground level's tabulated quadrupole moment Q of +751 mb (Stone, IAEA, INDC(NDS)-0833, 2021).", "By Löwdin's projections in the DFT code, Ir's d orbitals hold 8.12 electrons, and dxy + dx²−y² − (dxz + dyz)/2 − dz² is 0.00, with z along the axis of Vzz. These counts move charge from anions to cations, so they compare only between sites with like neighbours, and to about 0.03 electron. A positive imbalance makes Vzz more positive, but uneven p orbitals, which aren't counted, often outweigh it.", "The isomer shift is against Ir metal, from the density at the nucleus by a straight line that is fitted to the measured shifts of 7 sites. So few sites make the known error itself unsure, and five of them are complex ions, which we calculated in salts of our own choice.", "The remaining notes are on the crystal's structure and ground state.", "Another structure of this formula, one from the Materials Project in space group Fm-3m, lies 21 meV per atom below the crystal."]}, "run_times": {"this_property": ["r²SCAN single point with electric field gradients (4 atoms, 12,672 k-points): 80 s on 4 vCPUs (Intel Xeon).", "r²SCAN single point with electric field gradients on a coarser k-mesh as a check (4 atoms, 5,054 k-points): 26 s on 4 vCPUs (Intel Xeon).", "r²SCAN single point (4 atoms, 2,700 k-points): 33 s on 4 vCPUs (Intel Xeon).", "Together these used 9.3 vCPU-minutes."]}}